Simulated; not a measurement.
{"formula": "Fe5O7", "space_group": "C2/m", "property": "surface energy and work function", "of": {"face": "(2 0 1)", "terminations": ["O, with FeO at 0.47 Å beneath it as cut", "FeO, with Fe at 0.62 Å beneath it as cut"]}, "method": {"name": "r²SCAN on a slab", "program": "dft", "known_error": "In our r²SCAN tests on four faces of Fe and Ni, work functions were 0.25 to 1.0 eV too low, and Fe's mean surface energy matched measurement; other magnets' are untested."}, "notes": ["Those differ slightly, which adds to the error of any difference between the runs, and can by itself fail a check.", "The slab was started in the crystal's magnetic order, and no other was tried at the face.", "The surface stress is rough: in our test on one face of a metal, it went from 0.8 to 1.9 N/m with the mesh and the thickness.", "The moments are sizes, for each element's outermost atoms, however deep those lie. Each is within a sphere whose radius is about 0.4 of its atom's shortest bond, so a change in that bond at the face changes the value by that alone.", "The cut breaks 25.8 Fe–O (1.97 to 2.10 Å) bonds per nm², for the two new faces together.", "The slab's two sides differ, so its energy and stress are their means, and any pair of numbers is in the order of the terminations.", "The slab's atoms weren't shaken in DFT, so any distortion that orders the orbitals at the face may have been missed. In our tests with a U on six faces whose ions have a choice of orbitals, shaking lowered two surface energies, by 12 and 23%.", "The slab is bare and stoichiometric. A learned potential (PET-OMat) chose its cut and starting positions, from which r²SCAN relaxed it, with its middle held. A reconstruction may have been missed, and no other thickness was tried.", "The remaining notes are on the crystal's structure and ground state.", "A non-collinear magnetic order, of which none was calculated, may be lower.", "Without a U, r²SCAN can turn an insulating oxide or halide with moments into a metal.", "r²SCAN can give a metal moments that are too large, or that the real one lacks, and can choose the wrong order."], "caution": "Some of these results are doubtful; see the notes after them.", "values": {"mean_surface_energy_J_per_m2": 1.44, "work_function_eV": [6.15, 5.02], "mean_tensile_surface_stress_averaged_over_directions_N_per_m": -2.0, "outer_atoms_move_out_from_slab_middle_A": [{"O": 0.45}, {"O": -0.06, "Fe": -0.32}], "moment_within_spheres_of_topmost_atoms_μB": [{"Fe": 3.38}, {"Fe": 3.01}], "their_moment_within_spheres_in_the_crystal_μB": [{"Fe": 3.66}, {"Fe": 3.66}]}, "structure": {"cell": {"a": 9.689, "b": 2.797, "c": 8.736, "beta": 105.69}, "sites": [["Fe", "2a", 0, 0, 0], ["Fe", "4i", 0.1068, 0, 0.4128], ["Fe", "4i", 0.2999, 0, 0.1951], ["O", "2d", 0, 0.5, 0.5], ["O", "4i", 0.0467, 0, 0.7888], ["O", "4i", 0.259, 0, 0.6393], ["O", "4i", 0.3431, 0, 0.9407]], "relaxed_in": "r²SCAN", "starting_structure": "a calculated one from the Materials Project", "slab": {"atoms": 72, "thickness_A": 11.0, "surface_cell": {"a": 2.8, "b": 22.15, "gamma": 90.0}}}, "ground_state": {"method": "r²SCAN", "program": "dft", "energy_above_hull_meV_per_atom": 131, "magnetic_order": "antiferromagnetic", "kind_of_order_is_decided_in_this_method": false}, "notes_on_the_results": {"notes": ["Relaxing moves O atoms by up to 1.1 Å, so the values are of a face that has rearranged, and may no longer end as it was cut.", "Relaxed in a learned potential, the crystal itself gains a little by distorting, which may have lowered this surface energy by up to 0.07 J/m².", "In r²SCAN+U (U = 2.5 eV on Fe) the crystal has a gap of 0.45 eV. Here it's relaxed and cut without the U, which our slabs keep only for closed shells, or for magnets with a clear gap. The slab's d or f electrons may still have settled in other orbitals than the crystal's, which isn't checked directly.", "Another cut of this face gives 1.42 J/m².", "The remaining notes are on the crystal's structure and ground state.", "The magnetic order is undecided, since the lowest states are too close to rank with confidence."]}, "run_times": {"this_property": ["The learned potential PET-OMat, first guess at the structure, which DFT may not use (24 atoms): 10 s on 4 vCPUs (AMD EPYC).", "The learned potential PET-OMat, screening and relaxations of candidate slabs, 5 runs: from 2.7 min (at most 96 atoms, 1 face) to 8.9 min (at most 96 atoms, 10 faces) on 16 vCPUs (AMD EPYC), summing to 22 min.", "r²SCAN relaxation in a fixed cell, 4 runs (26 k-points, spin-polarised, cell with vacuum): from 4.4 min (96 atoms, 8 steps) to 13 min (72 atoms, 11 steps) on 16 vCPUs (AMD EPYC), summing to 31 min.", "r²SCAN single point, 7 runs (spin-polarised): from 84 s (24 atoms, 960 k-points) to 6.2 min (72 atoms, 60 k-points, cell with vacuum) on 16 vCPUs (AMD EPYC), summing to 22 min.", "r²SCAN relaxation in a fixed cell (72 atoms, 26 k-points, spin-polarised, cell with vacuum, 11 steps): 2.6 h on 16 vCPUs (AMD EPYC).", "r²SCAN single point (72 atoms, 60 k-points, spin-polarised, cell with vacuum): 65 min on 16 vCPUs (AMD EPYC).", "Together these used 78 vCPU-hours.", "These runs were for 5 cuts of its faces together."]}}